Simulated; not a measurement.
{"formula": "CaTa2O6", "space_group": "C2/m", "property": "surface energy and band edges", "of": {"face": "(0 0 1)", "termination": "half a plane of Ca, with O at 0.79 Å beneath it as cut"}, "method": {"name": "r²SCAN on a slab, with HSE06 for the band edges that are marked so", "program": "dft", "known_error": "In our tests on ten faces, ionisation energies were on average 0.4 eV off in HSE06 and 0.8 in r²SCAN, and up to 1.1 and 1.7 too low (MgO), and seven faces' affinities 0.3 and 0.4 eV off on average, and up to 0.9 and 1.2; the surface energy is untested."}, "notes": ["The cut leaves half of one plane on each side, and a face that ends in a whole plane can have very different values.", "The cut breaks 15.8 Ca–O (2.35 to 2.41 Å) bonds per nm², for the two new faces together.", "The slab is bare and stoichiometric. A learned potential (PET-OMat) chose its cut and starting positions, from which r²SCAN relaxed it, with its middle held. A reconstruction may have been missed.", "The values leave out spin–orbit coupling.", "The remaining notes are on the crystal's structure and ground state.", "In a wide-gap oxide of Ti, V, Nb, Ta, Mo or W, the gap in r²SCAN is typically 0 to 15% below the measured edge of absorption, by our tests."], "structure": {"cell": {"a": 9.976, "b": 3.817, "c": 7.241, "beta": 116.1}, "sites": [["Ca", "2a", 0, 0, 0], ["Ta", "4i", 0.1785, 0, 0.626], ["O", "4i", 0.0158, 0, 0.6862], ["O", "4i", 0.2995, 0, 0.4336], ["O", "4i", 0.3369, 0, 0.8786]], "relaxed_in": "r²SCAN", "starting_structure": "a calculated one from the Alexandria database", "slab": {"atoms": 54, "thickness_A": 19.5, "surface_cell": {"a": 5.34, "b": 7.59, "gamma": 110.1}}}, "values": {"surface_energy_J_per_m2": 1.0, "ionisation_energy_eV": 5.43, "electron_affinity_eV": 0.68, "ionisation_energy_hse06_eV": 6.19, "electron_affinity_hse06_eV": 0.32, "gap_at_face_eV": 4.75, "tensile_surface_stress_averaged_over_directions_N_per_m": -0.8, "outer_atoms_move_out_from_slab_middle_A": {"Ca": -0.41}}, "ground_state": {"method": "r²SCAN", "program": "dft", "energy_above_hull_meV_per_atom": 46, "magnetic_order": "none"}, "notes_on_the_results": {"notes": ["The remaining notes are on the crystal's structure and ground state.", "The crystal lies 46 meV per atom above another structure of this formula, a measured one (COD 9012587) in space group Pnma."]}, "run_times": {"this_property": ["The learned potential PET-OMat, first guess at the structure, which DFT may not use (9 atoms): 9 s on 4 vCPUs (AMD EPYC).", "The learned potential PET-OMat, screening and relaxations of candidate slabs, 3 runs (at most 128 atoms): from 60 s (1 face) to 4.6 min (13 faces) on 16 vCPUs (AMD EPYC), summing to 6.7 min.", "r²SCAN relaxation in a fixed cell, 6 runs (cell with vacuum): from 17 s (54 atoms, 6 k-points, 5 steps) to 45 s (45 atoms, 10 k-points, 7 steps) on 16 vCPUs, summing to 2.6 min.", "r²SCAN single point, 7 runs: from 12 s (9 atoms, 126 k-points) to 62 s (54 atoms, 4 k-points, cell with vacuum) on 4 vCPUs (Intel Xeon), summing to 3.6 min.", "r²SCAN single point, 5 runs (cell with vacuum): from 14 s (45 atoms, 18 k-points) to 27 s (54 atoms, 9 k-points) on 16 vCPUs, summing to 1.7 min.", "r²SCAN single point with band energies, 3 runs (cell with vacuum): from 45 s (45 atoms, 18 k-points, bands at 21 k-points) to 93 s (54 atoms, 12 k-points, bands at 29 k-points) on 16 vCPUs (Intel Xeon), summing to 3.6 min.", "r²SCAN single point with band energies, 2 runs (9 atoms, bands at 1 k-point): 7 s (50 k-points) and 7 s (81 k-points) on 4 vCPUs (Intel Xeon).", "HSE06 single point with band energies (9 atoms, 50 k-points, bands at 4 k-points): 11 s on 16 vCPUs (Intel Xeon).", "HSE06 single point, 3 runs (cell with vacuum): from 45 s (27 atoms, 8 k-points) to 2.1 min (54 atoms, 4 k-points) on 16 vCPUs (Intel Xeon), summing to 4.0 min.", "Together these used 5.3 vCPU-hours.", "These runs were for 3 cuts of its faces together."]}}